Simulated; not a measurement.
{"formula": "Cs2SnAs2S6", "space_group": "P-3m1", "property": "Bader charges", "method": {"name": "r²SCAN+rVV10, with Bader's analysis of the density", "program": "our DFT code", "known_error": "In our tests on over 100 crystals, our DFT code's and VASP's mean charges of an element differed by 0.01 e in the median, and by about 0.3 e at most, in perchlorates, where our DFT code's match a calculation with all the electrons."}, "notes": ["A Bader charge is not an oxidation state: in a salt it's usually smaller, and in an alloy it also counts how the atoms share the space.", "Our own script averages the atoms' charges, and gives any maximum of the density on a bond between two like atoms of a non-metal or metalloid to those atoms.", "The values leave out spin–orbit coupling."], "caution": "The crystal's structure or ground state is in some doubt; see the notes after the results.", "structure": {"cell": {"a": 6.781, "c": 7.789}, "sites": [["Cs", "2d", "1/3", "2/3", 0.3915], ["Sn", "1a", 0, 0, 0], ["As", "2d", "1/3", "2/3", 0.9299], ["S", "6i", 0.1676, 0.8324, 0.7856]], "relaxed_in": "r²SCAN+rVV10", "starting_structure": "a calculated one, made by putting other elements into a structure from the Materials Project or the Crystallography Open Database and relaxing it with the learned potential PET-OMat"}, "values": {"mean_charges_e": {"Cs": 0.82, "Sn": 1.67, "As": 0.82, "S": -0.83}, "mean_basin_volumes_Å3": {"Cs": 35.9, "Sn": 15.2, "As": 20.8, "S": 29.7}}, "ground_state": {"method": "r²SCAN+rVV10", "program": "our DFT code", "energy_above_hull_meV_per_atom": 0, "magnetic_order": "none"}, "notes_on_the_results": {"notes": ["The remaining notes are on the crystal's structure and ground state.", "The crystal's relaxation began in space group P-3 with 11 atoms in the primitive cell, and ended within 0.03 Å of the higher symmetry of space group P-3m1.", "At its size, the gap in r²SCAN+rVV10 is typically 20 to 40% too narrow, by our tests, and can be under half the real one."]}, "run_times": {"this_property": ["Our DFT code, r²SCAN+rVV10 single point with Bader charges (11 atoms, 150 k-points): 45 s on 4 vCPUs (Intel Xeon)."]}}